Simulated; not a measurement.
{"formula": "CdZn3Se4", "space_group": "Amm2", "property": "self-trapping of a carrier as a small polaron", "of": {"carrier": "electron"}, "method": {"name": "r²SCAN+rVV10 supercell at one k-point, searched from several distortions in PBEsol, with the carrier's self-interaction avoided by taking its energy from an orbital of the distorted, neutral cell and its forces from a run with a twentieth of it", "program": "VASP 6.6.1, with our DFT code for the permittivities", "known_error": "In 34 cases in oxides and halides, of which only three were free holes, it agreed with measurement on whether a carrier traps itself."}, "notes": ["A starting distortion around a single atom was calculated for Zn, and for no other element.", "Only a few of the crystal's bonds and sites were distorted, so a trap elsewhere isn't ruled out.", "The remaining notes are on the crystal's structure and ground state.", "The gap in r²SCAN+rVV10 is typically 20 to 30% too narrow, by our tests."], "caution": "The crystal's structure or ground state is in some doubt; see the notes after the results.", "values": {"trapping_energy_eV": 0.0}, "structure": {"cell": {"a": 4.057, "b": 8.147, "c": 11.548}, "sites": [["Cd", "2a", 0, 0, 0], ["Zn", "2a", 0, 0, 0.4969], ["Zn", "4e", 0.5, 0.2486, 0.2477], ["Se", "2b", 0.5, 0, 0.3722], ["Se", "2b", 0.5, 0, 0.8606], ["Se", "4d", 0, 0.2381, 0.6284]], "relaxed_in": "r²SCAN+rVV10", "starting_structure": "a calculated one from the Materials Project"}, "ground_state": {"method": "r²SCAN+rVV10", "program": "our DFT code", "energy_above_hull_meV_per_atom": 19, "magnetic_order": "none"}, "notes_on_the_results": {"notes": ["The supercell has 48 atoms, and its images lie 10.8 Å apart. In that cell, at one mean-value k-point, away from Γ, VASP relaxed three starting distortions with PBEsol, in which none bound the electron, and then the likeliest of them with r²SCAN+rVV10. In r²SCAN+rVV10, at that k-point, the undistorted cell's lowest empty orbital is 54% on Se and 42% on Zn, counting only what lies within spheres about the atoms, which would miss much of it if it is s-like.", "No self-trapped electron was found. From the likeliest starting structure it spread too far to count as localised in both functionals, even when the forces that it exerts on the atoms were artificially increased. So the trapping energy is given as 0. A large polaron, wider than the cell, isn't ruled out.", "The remaining notes are on the crystal's structure and ground state.", "Another structure of this formula, one from the Materials Project in space group P-43m, lies 6 meV per atom below the crystal."]}, "run_times": {"this_property": ["Our DFT code, r²SCAN single point, 2 runs (8 atoms): 9 s (54 k-points) and 20 s (224 k-points) on 4 vCPUs (AMD EPYC).", "Our DFT code, r²SCAN single point with band energies, 2 runs (8 atoms, 54 k-points): 8 s (bands at 4 k-points) and 14 s (bands at 76 k-points) on 4 vCPUs (AMD EPYC).", "Our DFT code, r²SCAN DFPT Γ-point phonons, permittivity and Born charges with their ground state (8 atoms, 80 k-points, 539-point k-mesh for the density and further k-points of its own for the field's response): 2.6 min on 16 vCPUs (Intel Xeon)."]}}